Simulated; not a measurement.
{"formula": "MnRh2As", "space_group": "Immm", "property": "orbital make-up of the electronic states", "method": {"name": "r²SCAN, with Löwdin's projections of the states", "program": "our DFT code", "known_error": "In our tests on 61 crystals, our DFT code and VASP agreed within 0.05 eV on a centre and 1 point on a share nine times in ten, but another choice of orbitals often changes a share by 10 to 60% of itself, and typically moves a centre by 0.1 eV, or by 0.3 for an early metal's d and 0.7 for a metal's p."}, "notes": ["Our DFT code projects the states on free atoms' orbitals, made orthogonal by Löwdin's method, and our own script averages over energy, so counts and shares are approximate.", "A shell's centre is the mean energy of the middle 80% of its filled states, over all its element's atoms, and its marks are the means around their 10% and 90% points. Its count includes its share of the bonds, so a formally empty shell has one too.", "Energies are from the Fermi level, and states are counted down to −12 eV, or −17 for As 4s and As 4p. A shell may have gaps between its marks, so its centre is a mean and needn't be a level. Weight in a distant band can pull a mark far out, and the centre too.", "Densities of states are of both spins, and are converged to about 5%, except beside narrow peaks and in dips. Those at the Fermi level are averaged over about 0.1 eV, so beside a steep edge they take in its tail.", "The rest of the states lies in shells that aren't named, such as most elements' outer s, or in no orbital, as between the atoms. Most metals' empty p shells aren't projected on, so their neighbours' counts and shares take in part of that weight.", "The remaining notes are on the crystal's structure and ground state.", "r²SCAN can give a metal moments that are too large, or that the real one lacks, and can choose the wrong order."], "values": {"filled_shells": {"Mn 3d": {"electrons_per_atom": 5.5, "centre_eV": -2.99, "lower_mark_eV": -5.0, "upper_mark_eV": -1.0}, "Rh 4d": {"electrons_per_atom": 8.4, "centre_eV": -2.93, "lower_mark_eV": -5.5, "upper_mark_eV": -1.0}, "As 4s": {"electrons_per_atom": 1.6, "centre_eV": -12.67, "lower_mark_eV": -13.3, "upper_mark_eV": -6.5}, "As 4p": {"electrons_per_atom": 3.5, "centre_eV": -5.46, "lower_mark_eV": -7.1, "upper_mark_eV": -1.8}}, "states_at_the_fermi_level_per_eV_per_atom": 0.33, "mean_states_per_eV_per_atom_in_ranges_from_the_fermi_level": {"−1.5 to 0 eV": 0.73, "−0.3 to 0 eV": 0.4, "0 to 0.3 eV": 0.34, "0 to 1.5 eV": 0.5}, "shares_at_the_fermi_level_percent": {"Rh 4d": 53, "Mn 3d": 16, "As 4p": 15, "As 4s": 5, "the rest": 11}, "states_at_the_fermi_level_per_eV_per_atom_of_its_element": {"Mn 3d": 0.21, "Rh 4d": 0.35, "As 4s": 0.061, "As 4p": 0.19}}, "structure": {"cell": {"a": 3.825, "b": 4.206, "c": 7.025}, "sites": [["Mn", "2a", 0, 0, 0], ["Rh", "4j", 0.5, 0, 0.273], ["As", "2c", 0.5, 0.5, 0]], "relaxed_in": "r²SCAN", "starting_structure": "a calculated one from the Alexandria database"}, "ground_state": {"method": "r²SCAN", "program": "our DFT code", "energy_above_hull_meV_per_atom": 105, "magnetic_order": "ferromagnetic"}, "notes_on_the_results": {"notes": ["Within 1.5 eV of the Fermi level the density of states, per eV and atom and averaged over about 0.1 eV, is highest (1.08) at −1.15 eV. Within 1.5 eV of the Fermi level it is lowest (0.33) at the Fermi level."]}, "run_times": {"this_property": ["Our DFT code, r²SCAN single point with density of states (4 atoms, 11×11×11 k-mesh, 20×20×20 k-mesh for the density of states, spin-polarised): 51 s on 16 vCPUs (Intel Xeon)."]}}